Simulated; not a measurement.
{"material": "amorphous Si₀.₇Ga₀.₃O₁.₁₃N₀.₄₈ on GaN", "family": "amorphous insulators on GaN and silicon carbide", "design": {"channel": "GaN", "host": "Si", "guest": "Ga", "share": 0.3, "nitrogen": 0.3}, "what": "one periodic stack of amorphous Si₀.₇Ga₀.₃O₁.₁₃N₀.₄₈ and GaN(0001), with two interfaces", "formula": "Ga135H18N147O61Si35", "method": "Quenched from the melt with the learned potential PET-MAD, and partly relaxed in r²SCAN with the channel's inner planes held. The barriers use this stack's line-up, HSE06 edges for the channel, and dielectric-dependent PBE0 edges for the vibrating glass. The channel is two mirrored halves, whose backs are capped with hydrogen and face each other across a gap.", "check_against_measurements": {"summary": "Barriers for holes were compared with 18 photoemission values from three groups, mostly of simple oxides on GaN. A change of insulator within one group's values was 0.63 eV off, against 1.03 eV for predicting no change, but among the metal oxides alone it was hardly better than predicting no change. Barriers for electrons failed the same check (1.6 eV off, no better than no change), and oxynitrides, the interface's own dipole and the other properties are unchecked.", "properties": {"barrier for holes": {"bar": "missed, with an error in a change of 0.63 eV, where 0.5 was allowed and predicting no change gives 1.03", "least_change_taken_as_resolved": "0.65 eV"}}, "failed": {"barrier for electrons": "an error in a change of 1.63 eV, against a bar of 0.50 and 1.60 for predicting no change"}}, "known_limit": "Against 12 measured cases on GaN and SiC, ten of this method's conduction edges were within about 0.8 eV, as often high as low. MgO's was about 3 eV too low, and that of an oxide of Al and Ti 1.5 eV too high. So a change in the barrier for electrons between insulators was no better than predicting none.", "caveats": ["By our own rule, a cell is partly crystallised if its cations' strongest Bragg peak is over half a perfect crystal's. Glassy ones have 0.15 to 0.4 of it, and some lie between.", "The hybrid's gaps of these glasses can miss those of real films by about 2 eV either way. Silica's is 9.9 eV against a measured 8.9 (Afanas'ev and Stesmans, 2000), and MgO's barriers on GaN are 2.3 eV for holes and 0.1 for electrons, against a measured 1.2 and 2.8 (Supardan and colleagues, 2019)."], "against_photoemission": "This very pair wasn't compared. In the check's SiO₂ on GaN, the barrier for holes is within 0.1 eV of the median of 2 series of measurements (whose values span 1.2 eV). Nitrogen moves the valence edge, and this design may miss by another amount.", "quench_ps": 13.8, "partly_crystallised": false, "strongest_bragg_peak_of_the_cations": 0.179, "barriers_ev": {"electrons": 2.737, "holes": 0.1}, "r2scan_gap_at_one_k_point_ev": 0.314, "largest_force_left_ev_angstrom": 0.087, "structure_from_learned_potential": {"lattice_angstrom": [[9.567, 5.524, 0.0], [-9.567, 5.524, 0.0], [0.0, 0.0, 49.424]], "sites_fractional": [["Ga", 0.9951, 0.5064, 0.5718], ["Ga", 0.1689, 0.8345, 0.571], ["Ga", 0.9962, 0.9983, 0.5669], ["Ga", 0.1607, 0.331, 0.5619], ["Ga", 0.3318, 0.6707, 0.5612], ["Ga", 0.3332, 0.1663, 0.5689], ["Ga", 0.4975, 0.4991, 0.5653], ["Ga", 0.6647, 0.8312, 0.5641], ["Ga", 0.502, 0.0073, 0.5695], ["Ga", 0.6626, 0.3361, 0.566], ["Ga", 0.8326, 0.6728, 0.5659], ["Ga", 0.8258, 0.1546, 0.5723], ["N", 0.1619, 0.6645, 0.5554], ["N", 0.3327, 0.9979, 0.5553], ["N", 0.1646, 0.1669, 0.5548], ["N", 0.3287, 0.5005, 0.5546], ["N", 0.4972, 0.8377, 0.5545], ["N", 0.4929, 0.3306, 0.5531], ["N", 0.6641, 0.6638, 0.5522], ["N", 0.8322, 0.0018, 0.5529], ["N", 0.6697, 0.1702, 0.5559], ["N", 0.8348, 0.5042, 0.5549], ["N", 0.0045, 0.834, 0.5551], ["N", 0.9927, 0.3338, 0.559], ["Ga", 0.1634, 0.6667, 0.5152], ["Ga", 0.3334, 0.9993, 0.516], ["Ga", 0.167, 0.1647, 0.5147], ["Ga", 0.3342, 0.4999, 0.5136], ["Ga", 0.5012, 0.8363, 0.5143], ["Ga", 0.4988, 0.3318, 0.5145], ["Ga", 0.6672, 0.6664, 0.5138], ["Ga", 0.8341, 0.0016, 0.5146], ["Ga", 0.6673, 0.1666, 0.516], ["Ga", 0.8336, 0.5006, 0.5154], ["Ga", 0.0012, 0.8335, 0.5154], ["Ga", 0.9957, 0.3329, 0.516], ["N", 0.0, 0.5, 0.5022], ["N", 0.1667, 0.8333, 0.5022], ["N", 0.0, 0.0, 0.5022], ["N", 0.1667, 0.3333, 0.5022], ["N", 0.3333, 0.6667, 0.5022], ["N", 0.3333, 0.1667, 0.5022], ["N", 0.5, 0.5, 0.5022], ["N", 0.6667, 0.8333, 0.5022], ["N", 0.5, 0.0, 0.5022], ["N", 0.6667, 0.3333, 0.5022], ["N", 0.8333, 0.6667, 0.5022], ["N", 0.8333, 0.1667, 0.5022], ["Ga", 0.0, 0.5, 0.4626], ["Ga", 0.1667, 0.8333, 0.4626], ["Ga", 0.0, 0.0, 0.4626], ["Ga", 0.1667, 0.3333, 0.4626], ["Ga", 0.3333, 0.6667, 0.4626], ["Ga", 0.3333, 0.1667, 0.4626], ["Ga", 0.5, 0.5, 0.4626], ["Ga", 0.6667, 0.8333, 0.4626], ["Ga", 0.5, 0.0, 0.4626], ["Ga", 0.6667, 0.3333, 0.4626], ["Ga", 0.8333, 0.6667, 0.4626], ["Ga", 0.8333, 0.1667, 0.4626], ["N", 0.1667, 0.6667, 0.4496], ["N", 0.3333, 1.0, 0.4496], ["N", 0.1667, 0.1667, 0.4496], ["N", 0.3333, 0.5, 0.4496], ["N", 0.5, 0.8333, 0.4496], ["N", 0.5, 0.3333, 0.4496], ["N", 0.6667, 0.6667, 0.4496], ["N", 0.8333, 1.0, 0.4496], ["N", 0.6667, 0.1667, 0.4496], ["N", 0.8333, 0.5, 0.4496], ["N", 0.0, 0.8333, 0.4496], ["N", 1.0, 0.3333, 0.4496], ["Ga", 0.1667, 0.6667, 0.41], ["Ga", 0.3333, 1.0, 0.41], ["Ga", 0.1667, 0.1667, 0.41], ["Ga", 0.3333, 0.5, 0.41], ["Ga", 0.5, 0.8333, 0.41], ["Ga", 0.5, 0.3333, 0.41], ["Ga", 0.6667, 0.6667, 0.41], ["Ga", 0.8333, 1.0, 0.41], ["Ga", 0.6667, 0.1667, 0.41], ["Ga", 0.8333, 0.5, 0.41], ["Ga", 0.0, 0.8333, 0.41], ["Ga", 1.0, 0.3333, 0.41], ["N", 0.0, 0.5, 0.3971], ["N", 0.1667, 0.8333, 0.3971], ["N", 0.0, 0.0, 0.3971], ["N", 0.1667, 0.3333, 0.3971], ["N", 0.3333, 0.6667, 0.3971], ["N", 0.3333, 0.1667, 0.3971], ["N", 0.5, 0.5, 0.3971], ["N", 0.6667, 0.8333, 0.3971], ["N", 0.5, 0.0, 0.3971], ["N", 0.6667, 0.3333, 0.3971], ["N", 0.8333, 0.6667, 0.3971], ["N", 0.8333, 0.1667, 0.3971], ["Ga", 0.0, 0.5, 0.3575], ["Ga", 0.1667, 0.8333, 0.3575], ["Ga", 0.0, 0.0, 0.3575], ["Ga", 0.1667, 0.3333, 0.3575], ["Ga", 0.3333, 0.6667, 0.3575], ["Ga", 0.3333, 0.1667, 0.3575], ["Ga", 0.5, 0.5, 0.3575], ["Ga", 0.6667, 0.8333, 0.3575], ["Ga", 0.5, 0.0, 0.3575], ["Ga", 0.6667, 0.3333, 0.3575], ["Ga", 0.8333, 0.6667, 0.3575], ["Ga", 0.8333, 0.1667, 0.3575], ["N", 0.1667, 0.6667, 0.3445], ["N", 0.3333, 1.0, 0.3445], ["N", 0.1667, 0.1667, 0.3445], ["N", 0.3333, 0.5, 0.3445], ["N", 0.5, 0.8333, 0.3445], ["N", 0.5, 0.3333, 0.3445], ["N", 0.6667, 0.6667, 0.3445], ["N", 0.8333, 1.0, 0.3445], ["N", 0.6667, 0.1667, 0.3445], ["N", 0.8333, 0.5, 0.3445], ["N", 0.0, 0.8333, 0.3445], ["N", 1.0, 0.3333, 0.3445], ["H", 0.3333, 1.0, 0.3239], ["H", 0.1667, 0.1667, 0.3239], ["H", 0.3333, 0.5, 0.3239], ["H", 0.5, 0.8333, 0.3239], ["H", 0.6667, 0.6667, 0.3239], ["H", 0.6667, 0.1667, 0.3239], ["H", 0.8333, 0.5, 0.3239], ["H", 0.0, 0.8333, 0.3239], ["H", 1.0, 0.3333, 0.3239], ["Ga", 0.9989, 0.4987, 0.9983], ["Ga", 0.1723, 0.8369, 0.9986], ["Ga", 0.0034, 0.0022, 0.004], ["Ga", 0.1663, 0.3351, 0.0067], ["Ga", 0.335, 0.6675, 0.0003], ["Ga", 0.3383, 0.1707, 0.0024], ["Ga", 0.5034, 0.4999, 0.9982], ["Ga", 0.6649, 0.8336, 0.005], ["Ga", 0.5012, 0.007, 0.9987], ["Ga", 0.6704, 0.3376, 0.9993], ["Ga", 0.8461, 0.6794, 0.9978], ["Ga", 0.8259, 0.1643, 0.9984], ["N", 0.1674, 0.6664, 0.0119], ["N", 0.3352, 0.0016, 0.0134], ["N", 0.1652, 0.1677, 0.0145], ["N", 0.3365, 0.4992, 0.0131], ["N", 0.5015, 0.8401, 0.0128], ["N", 0.5044, 0.3381, 0.0137], ["N", 0.6708, 0.6692, 0.0121], ["N", 0.8354, 0.0006, 0.0124], ["N", 0.665, 0.1684, 0.0135], ["N", 0.8397, 0.5091, 0.0124], ["N", 0.008, 0.8399, 0.0133], ["N", 0.9953, 0.3292, 0.0127], ["Ga", 0.166, 0.6664, 0.0519], ["Ga", 0.3337, 0.9995, 0.0526], ["Ga", 0.1672, 0.1662, 0.0544], ["Ga", 0.336, 0.5014, 0.0532], ["Ga", 0.4992, 0.8351, 0.053], ["Ga", 0.502, 0.3346, 0.0526], ["Ga", 0.6676, 0.6652, 0.0525], ["Ga", 0.8339, 0.0014, 0.0533], ["Ga", 0.6655, 0.1669, 0.0524], ["Ga", 0.8341, 0.5009, 0.0518], ["Ga", 0.0007, 0.8323, 0.053], ["Ga", 0.9972, 0.333, 0.0529], ["N", 0.0, 0.5, 0.0655], ["N", 0.1667, 0.8333, 0.0655], ["N", 0.0, 0.0, 0.0655], ["N", 0.1667, 0.3333, 0.0655], ["N", 0.3333, 0.6667, 0.0655], ["N", 0.3333, 0.1667, 0.0655], ["N", 0.5, 0.5, 0.0655], ["N", 0.6667, 0.8333, 0.0655], ["N", 0.5, 0.0, 0.0655], ["N", 0.6667, 0.3333, 0.0655], ["N", 0.8333, 0.6667, 0.0655], ["N", 0.8333, 0.1667, 0.0655], ["Ga", 0.0, 0.5, 0.1051], ["Ga", 0.1667, 0.8333, 0.1051], ["Ga", 0.0, 0.0, 0.1051], ["Ga", 0.1667, 0.3333, 0.1051], ["Ga", 0.3333, 0.6667, 0.1051], ["Ga", 0.3333, 0.1667, 0.1051], ["Ga", 0.5, 0.5, 0.1051], ["Ga", 0.6667, 0.8333, 0.1051], ["Ga", 0.5, 0.0, 0.1051], ["Ga", 0.6667, 0.3333, 0.1051], ["Ga", 0.8333, 0.6667, 0.1051], ["Ga", 0.8333, 0.1667, 0.1051], ["N", 0.1667, 0.6667, 0.118], ["N", 0.3333, 1.0, 0.118], ["N", 0.1667, 0.1667, 0.118], ["N", 0.3333, 0.5, 0.118], ["N", 0.5, 0.8333, 0.118], ["N", 0.5, 0.3333, 0.118], ["N", 0.6667, 0.6667, 0.118], ["N", 0.8333, 1.0, 0.118], ["N", 0.6667, 0.1667, 0.118], ["N", 0.8333, 0.5, 0.118], ["N", 0.0, 0.8333, 0.118], ["N", 1.0, 0.3333, 0.118], ["Ga", 0.1667, 0.6667, 0.1576], ["Ga", 0.3333, 1.0, 0.1576], ["Ga", 0.1667, 0.1667, 0.1576], ["Ga", 0.3333, 0.5, 0.1576], ["Ga", 0.5, 0.8333, 0.1576], ["Ga", 0.5, 0.3333, 0.1576], ["Ga", 0.6667, 0.6667, 0.1576], ["Ga", 0.8333, 1.0, 0.1576], ["Ga", 0.6667, 0.1667, 0.1576], ["Ga", 0.8333, 0.5, 0.1576], ["Ga", 0.0, 0.8333, 0.1576], ["Ga", 1.0, 0.3333, 0.1576], ["N", 0.0, 0.5, 0.1706], ["N", 0.1667, 0.8333, 0.1706], ["N", 0.0, 0.0, 0.1706], ["N", 0.1667, 0.3333, 0.1706], ["N", 0.3333, 0.6667, 0.1706], ["N", 0.3333, 0.1667, 0.1706], ["N", 0.5, 0.5, 0.1706], ["N", 0.6667, 0.8333, 0.1706], ["N", 0.5, 0.0, 0.1706], ["N", 0.6667, 0.3333, 0.1706], ["N", 0.8333, 0.6667, 0.1706], ["N", 0.8333, 0.1667, 0.1706], ["Ga", 0.0, 0.5, 0.2102], ["Ga", 0.1667, 0.8333, 0.2102], ["Ga", 0.0, 0.0, 0.2102], ["Ga", 0.1667, 0.3333, 0.2102], ["Ga", 0.3333, 0.6667, 0.2102], ["Ga", 0.3333, 0.1667, 0.2102], ["Ga", 0.5, 0.5, 0.2102], ["Ga", 0.6667, 0.8333, 0.2102], ["Ga", 0.5, 0.0, 0.2102], ["Ga", 0.6667, 0.3333, 0.2102], ["Ga", 0.8333, 0.6667, 0.2102], ["Ga", 0.8333, 0.1667, 0.2102], ["N", 0.1667, 0.6667, 0.2231], ["N", 0.3333, 1.0, 0.2231], ["N", 0.1667, 0.1667, 0.2231], ["N", 0.3333, 0.5, 0.2231], ["N", 0.5, 0.8333, 0.2231], ["N", 0.5, 0.3333, 0.2231], ["N", 0.6667, 0.6667, 0.2231], ["N", 0.8333, 1.0, 0.2231], ["N", 0.6667, 0.1667, 0.2231], ["N", 0.8333, 0.5, 0.2231], ["N", 0.0, 0.8333, 0.2231], ["N", 1.0, 0.3333, 0.2231], ["H", 0.3333, 1.0, 0.2438], ["H", 0.1667, 0.1667, 0.2438], ["H", 0.3333, 0.5, 0.2438], ["H", 0.5, 0.8333, 0.2438], ["H", 0.6667, 0.6667, 0.2438], ["H", 0.6667, 0.1667, 0.2438], ["H", 0.8333, 0.5, 0.2438], ["H", 0.0, 0.8333, 0.2438], ["H", 1.0, 0.3333, 0.2438], ["Si", 0.5069, 0.7121, 0.8864], ["N", 0.8518, 0.4625, 0.8226], ["O", 0.4408, 0.4223, 0.7716], ["Si", 0.0284, 0.8344, 0.9444], ["O", 0.5112, 0.756, 0.7674], ["N", 0.6051, 0.992, 0.6554], ["O", 0.4758, 0.0212, 0.9603], ["Ga", 0.0907, 0.3407, 0.719], ["N", 0.312, 0.0799, 0.8196], ["Si", 0.8643, 0.4613, 0.7875], ["O", 0.3939, 0.6939, 0.8167], ["Si", 0.8749, 0.2511, 0.8891], ["Ga", 0.7237, 0.3878, 0.9013], ["O", 0.6249, 0.4647, 0.9167], ["O", 0.2618, 0.7009, 0.7073], ["N", 0.7922, 0.0887, 0.6092], ["Ga", 0.2464, 0.831, 0.7265], ["N", 0.7894, 0.1102, 0.8689], ["O", 0.7523, 0.7861, 0.7825], ["Si", 0.9798, 0.5102, 0.8476], ["N", 0.1948, 0.8258, 0.6088], ["Si", 0.6357, 0.0509, 0.8857], ["Si", 0.9742, 0.766, 0.6838], ["O", 0.02, 0.6605, 0.6966], ["O", 0.1488, 0.6418, 0.6548], ["O", 0.0651, 0.1553, 0.8577], ["Si", 0.1247, 0.7627, 0.7791], ["N", 0.5848, 0.2618, 0.6835], ["Ga", 0.5139, 0.07, 0.674], ["Si", 0.405, 0.8582, 0.8899], ["O", 0.6856, 0.1249, 0.7316], ["O", 0.002, 0.6384, 0.8672], ["O", 0.3001, 0.3294, 0.8282], ["N", 0.4699, 0.0227, 0.8777], ["O", 0.1501, 0.2609, 0.7778], ["O", 0.996, 0.6061, 0.7772], ["Si", 0.0923, 0.6855, 0.6278], ["Si", 0.7387, 0.7191, 0.8535], ["Ga", 0.9712, 0.224, 0.7794], ["Si", 0.326, 0.9453, 0.9417], ["Ga", 0.456, 0.4513, 0.9294], ["O", 0.7699, 0.1094, 0.9642], ["O", 0.091, 0.9282, 0.6892], ["N", 0.3547, 0.2373, 0.867], ["O", 0.5508, 0.3335, 0.8223], ["Ga", 0.7246, 0.271, 0.7532], ["N", 0.8825, 0.3275, 0.7749], ["Si", 0.2261, 0.2764, 0.858], ["Si", 0.8108, 0.9062, 0.8045], ["O", 0.2584, 0.3907, 0.7319], ["Ga", 0.68, 0.187, 0.9471], ["N", 0.7947, 0.853, 0.6448], ["N", 0.7096, 0.4232, 0.7688], ["O", 0.516, 0.041, 0.6071], ["N", 0.2608, 0.3046, 0.9263], ["O", 0.6493, 0.3791, 0.6008], ["Si", 0.2825, 0.3939, 0.7649], ["Si", 0.5821, 0.4535, 0.7546], ["Ga", 0.3247, 0.0078, 0.6221], ["O", 0.0385, 0.8066, 0.9119], ["N", 0.8747, 0.7069, 0.9596], ["O", 0.065, 0.0079, 0.947], ["O", 0.2711, 0.5277, 0.7754], ["Si", 0.207, 0.9234, 0.8306], ["N", 0.8797, 0.0753, 0.8034], ["Si", 0.8044, 0.9386, 0.6143], ["N", 0.9913, 0.2885, 0.9148], ["Si", 0.6974, 0.4438, 0.836], ["N", 0.3226, 0.8233, 0.9199], ["O", 0.8498, 0.7495, 0.8774], ["O", 0.55, 0.515, 0.9622], ["Si", 0.0079, 0.4408, 0.9314], ["O", 0.0006, 0.5525, 0.6085], ["Ga", 0.683, 0.368, 0.6546], ["O", 0.6949, 0.4007, 0.8667], ["O", 0.3928, 0.6633, 0.9668], ["Si", 0.13, 0.6073, 0.6876], ["Si", 0.4855, 0.3162, 0.7], ["Ga", 0.3404, 0.677, 0.9342], ["O", 0.9687, 0.7341, 0.6489], ["O", 0.3454, 0.9982, 0.7105], ["O", 0.7169, 0.599, 0.8325], ["O", 0.0655, 0.4421, 0.6938], ["O", 0.9507, 0.186, 0.7361], ["O", 0.9013, 0.4852, 0.9186], ["Si", 0.0075, 0.7772, 0.8796], ["Si", 0.6549, 0.7673, 0.7558], ["O", 0.9419, 0.3837, 0.8686], ["Si", 0.2899, 0.6914, 0.8404], ["O", 0.2775, 0.7658, 0.7772], ["O", 0.8135, 0.043, 0.6939], ["O", 0.4537, 0.6134, 0.9142], ["O", 0.5991, 0.7453, 0.6931], ["Ga", 0.3675, 0.1096, 0.8872], ["N", 0.3139, 0.0726, 0.9232], ["N", 0.6966, 0.3486, 0.9623], ["O", 0.1211, 0.9053, 0.8604], ["O", 0.3141, 0.2055, 0.9682], ["O", 0.9549, 0.9704, 0.6023], ["O", 0.0286, 0.4648, 0.9632], ["O", 0.1798, 0.5163, 0.921], ["N", 0.3601, 0.7066, 0.8718], ["O", 0.226, 0.3961, 0.8779], ["O", 0.7405, 0.9188, 0.7413], ["Si", 0.3655, 0.6865, 0.7844], ["O", 0.3174, 0.204, 0.6935], ["O", 0.1333, 0.5569, 0.8348], ["O", 0.0979, 0.8294, 0.8059], ["N", 0.639, 0.6224, 0.739], ["O", 0.815, 0.7083, 0.6931], ["O", 0.6622, 0.8177, 0.5999], ["O", 0.3156, 0.1463, 0.6046], ["O", 0.5409, 0.4801, 0.6924], ["Ga", 0.8899, 0.069, 0.8441], ["Si", 0.7925, 0.0653, 0.7247], ["Si", 0.6375, 0.506, 0.6125], ["Si", 0.264, 0.0382, 0.6866], ["Ga", 0.7279, 0.5239, 0.9497], ["Si", 0.1687, 0.365, 0.9087], ["O", 0.2815, 0.8313, 0.8375], ["N", 0.1771, 0.8545, 0.961], ["Ga", 0.6937, 0.8997, 0.6711], ["Si", 0.6454, 0.6381, 0.7035], ["O", 0.5194, 0.3261, 0.7323], ["N", 0.7119, 0.2047, 0.9073], ["O", 0.728, 0.2596, 0.6352], ["Si", 0.3868, 0.2392, 0.8316], ["O", 0.1321, 0.8393, 0.7506], ["O", 0.7922, 0.6631, 0.6042], ["N", 0.3339, 0.0115, 0.6591], ["O", 0.5029, 0.5101, 0.6022], ["N", 0.69, 0.5367, 0.6454], ["Si", 0.6635, 0.0962, 0.6272], ["N", 0.7933, 0.8693, 0.8368], ["Si", 0.2293, 0.1447, 0.9405], ["O", 0.5883, 0.6589, 0.8681], ["N", 0.5756, 0.882, 0.8966], ["Si", 0.8097, 0.7106, 0.638]]}, "structure_after_r2scan": {"lattice_angstrom": [[9.567, 5.524, 0.0], [-9.567, 5.524, 0.0], [0.0, 0.0, 49.424]], "sites_fractional": [["Ga", 0.9956, 0.5058, 0.572], ["Ga", 0.1693, 0.8333, 0.5716], ["Ga", 0.9965, 0.9972, 0.5672], ["Ga", 0.1611, 0.3301, 0.5627], ["Ga", 0.3319, 0.6702, 0.5623], ["Ga", 0.3334, 0.1644, 0.5694], ["Ga", 0.4989, 0.4976, 0.5662], ["Ga", 0.665, 0.8297, 0.5648], ["Ga", 0.5016, 0.0059, 0.5702], ["Ga", 0.6632, 0.3345, 0.566], ["Ga", 0.8328, 0.6716, 0.5669], ["Ga", 0.8243, 0.1512, 0.5732], ["N", 0.1623, 0.6635, 0.5554], ["N", 0.3331, 0.9962, 0.5554], ["N", 0.1649, 0.1661, 0.555], ["N", 0.33, 0.5, 0.5551], ["N", 0.4979, 0.8368, 0.5548], ["N", 0.493, 0.3293, 0.5532], ["N", 0.6646, 0.6627, 0.5526], ["N", 0.8322, 0.0005, 0.5532], ["N", 0.6696, 0.1682, 0.556], ["N", 0.8354, 0.5039, 0.555], ["N", 0.0042, 0.8328, 0.5553], ["N", 0.9924, 0.3322, 0.559], ["Ga", 0.1637, 0.6667, 0.5155], ["Ga", 0.3334, 0.999, 0.5163], ["Ga", 0.167, 0.1647, 0.5151], ["Ga", 0.3342, 0.5, 0.5141], ["Ga", 0.5012, 0.8363, 0.5148], ["Ga", 0.4987, 0.3317, 0.5148], ["Ga", 0.6674, 0.6663, 0.5143], ["Ga", 0.834, 0.0014, 0.515], ["Ga", 0.6673, 0.1662, 0.5163], ["Ga", 0.8338, 0.501, 0.5157], ["Ga", 0.0011, 0.833, 0.5158], ["Ga", 0.9955, 0.3328, 0.5164], ["N", 0.0, 0.5, 0.5022], ["N", 0.1667, 0.8333, 0.5022], ["N", 0.0, 0.0, 0.5022], ["N", 0.1667, 0.3333, 0.5022], ["N", 0.3333, 0.6667, 0.5022], ["N", 0.3333, 0.1667, 0.5022], ["N", 0.5, 0.5, 0.5022], ["N", 0.6667, 0.8333, 0.5022], ["N", 0.5, 0.0, 0.5022], ["N", 0.6667, 0.3333, 0.5022], ["N", 0.8333, 0.6667, 0.5022], ["N", 0.8333, 0.1667, 0.5022], ["Ga", 0.0, 0.5, 0.4626], ["Ga", 0.1667, 0.8333, 0.4626], ["Ga", 0.0, 0.0, 0.4626], ["Ga", 0.1667, 0.3333, 0.4626], ["Ga", 0.3333, 0.6667, 0.4626], ["Ga", 0.3333, 0.1667, 0.4626], ["Ga", 0.5, 0.5, 0.4626], ["Ga", 0.6667, 0.8333, 0.4626], ["Ga", 0.5, 0.0, 0.4626], ["Ga", 0.6667, 0.3333, 0.4626], ["Ga", 0.8333, 0.6667, 0.4626], ["Ga", 0.8333, 0.1667, 0.4626], ["N", 0.1667, 0.6667, 0.4496], ["N", 0.3333, 1.0, 0.4496], ["N", 0.1667, 0.1667, 0.4496], ["N", 0.3333, 0.5, 0.4496], ["N", 0.5, 0.8333, 0.4496], ["N", 0.5, 0.3333, 0.4496], ["N", 0.6667, 0.6667, 0.4496], ["N", 0.8333, 1.0, 0.4496], ["N", 0.6667, 0.1667, 0.4496], ["N", 0.8333, 0.5, 0.4496], ["N", 0.0, 0.8333, 0.4496], ["N", 1.0, 0.3333, 0.4496], ["Ga", 0.1667, 0.6667, 0.41], ["Ga", 0.3333, 1.0, 0.41], ["Ga", 0.1667, 0.1667, 0.41], ["Ga", 0.3333, 0.5, 0.41], ["Ga", 0.5, 0.8333, 0.41], ["Ga", 0.5, 0.3333, 0.41], ["Ga", 0.6667, 0.6667, 0.41], ["Ga", 0.8333, 1.0, 0.41], ["Ga", 0.6667, 0.1667, 0.41], ["Ga", 0.8333, 0.5, 0.41], ["Ga", 0.0, 0.8333, 0.41], ["Ga", 1.0, 0.3333, 0.41], ["N", 0.0, 0.5, 0.3971], ["N", 0.1667, 0.8333, 0.3971], ["N", 0.0, 0.0, 0.3971], ["N", 0.1667, 0.3333, 0.3971], ["N", 0.3333, 0.6667, 0.3971], ["N", 0.3333, 0.1667, 0.3971], ["N", 0.5, 0.5, 0.3971], ["N", 0.6667, 0.8333, 0.3971], ["N", 0.5, 0.0, 0.3971], ["N", 0.6667, 0.3333, 0.3971], ["N", 0.8333, 0.6667, 0.3971], ["N", 0.8333, 0.1667, 0.3971], ["Ga", 0.0, 0.5, 0.3575], ["Ga", 0.1667, 0.8333, 0.3575], ["Ga", 0.0, 0.0, 0.3575], ["Ga", 0.1667, 0.3333, 0.3575], ["Ga", 0.3333, 0.6667, 0.3575], ["Ga", 0.3333, 0.1667, 0.3575], ["Ga", 0.5, 0.5, 0.3575], ["Ga", 0.6667, 0.8333, 0.3575], ["Ga", 0.5, 0.0, 0.3575], ["Ga", 0.6667, 0.3333, 0.3575], ["Ga", 0.8333, 0.6667, 0.3575], ["Ga", 0.8333, 0.1667, 0.3575], ["N", 0.1667, 0.6667, 0.3445], ["N", 0.3333, 1.0, 0.3445], ["N", 0.1667, 0.1667, 0.3445], ["N", 0.3333, 0.5, 0.3445], ["N", 0.5, 0.8333, 0.3445], ["N", 0.5, 0.3333, 0.3445], ["N", 0.6667, 0.6667, 0.3445], ["N", 0.8333, 1.0, 0.3445], ["N", 0.6667, 0.1667, 0.3445], ["N", 0.8333, 0.5, 0.3445], ["N", 0.0, 0.8333, 0.3445], ["N", 1.0, 0.3333, 0.3445], ["H", 0.3333, 1.0, 0.3239], ["H", 0.1667, 0.1667, 0.3239], ["H", 0.3333, 0.5, 0.3239], ["H", 0.5, 0.8333, 0.3239], ["H", 0.6667, 0.6667, 0.3239], ["H", 0.6667, 0.1667, 0.3239], ["H", 0.8333, 0.5, 0.3239], ["H", 0.0, 0.8333, 0.3239], ["H", 1.0, 0.3333, 0.3239], ["Ga", 0.9979, 0.4969, 0.9986], ["Ga", 0.1717, 0.8342, 0.9989], ["Ga", 0.009, 0.0011, 0.9975], ["Ga", 0.1654, 0.3339, 0.0059], ["Ga", 0.3347, 0.6665, 0.0001], ["Ga", 0.3394, 0.1706, 0.0026], ["Ga", 0.5026, 0.499, 0.9984], ["Ga", 0.6663, 0.8343, 0.0037], ["Ga", 0.5001, 0.0046, 0.9978], ["Ga", 0.6693, 0.3342, 0.9996], ["Ga", 0.8443, 0.6766, 0.9984], ["Ga", 0.8242, 0.1609, 0.9981], ["N", 0.167, 0.6641, 0.0123], ["N", 0.3352, 0.0003, 0.0133], ["N", 0.1644, 0.1658, 0.0133], ["N", 0.3357, 0.4982, 0.0131], ["N", 0.5021, 0.8392, 0.0127], ["N", 0.5046, 0.3379, 0.0141], ["N", 0.6698, 0.6688, 0.0122], ["N", 0.8401, 0.9992, 0.0111], ["N", 0.6635, 0.1649, 0.0136], ["N", 0.8387, 0.5067, 0.0127], ["N", 0.0079, 0.8401, 0.0128], ["N", 0.994, 0.3271, 0.0128], ["Ga", 0.166, 0.6662, 0.0518], ["Ga", 0.3339, 0.9992, 0.0523], ["Ga", 0.1657, 0.1648, 0.0532], ["Ga", 0.3355, 0.501, 0.0529], ["Ga", 0.4998, 0.8354, 0.0525], ["Ga", 0.5018, 0.3346, 0.0526], ["Ga", 0.6675, 0.6658, 0.0522], ["Ga", 0.8359, 0.0013, 0.0519], ["Ga", 0.6652, 0.1663, 0.0522], ["Ga", 0.834, 0.5009, 0.0518], ["Ga", 0.001, 0.8341, 0.052], ["Ga", 0.9971, 0.3326, 0.0526], ["N", 0.0, 0.5, 0.0655], ["N", 0.1667, 0.8333, 0.0655], ["N", 0.0, 0.0, 0.0655], ["N", 0.1667, 0.3333, 0.0655], ["N", 0.3333, 0.6667, 0.0655], ["N", 0.3333, 0.1667, 0.0655], ["N", 0.5, 0.5, 0.0655], ["N", 0.6667, 0.8333, 0.0655], ["N", 0.5, 0.0, 0.0655], ["N", 0.6667, 0.3333, 0.0655], ["N", 0.8333, 0.6667, 0.0655], ["N", 0.8333, 0.1667, 0.0655], ["Ga", 0.0, 0.5, 0.1051], ["Ga", 0.1667, 0.8333, 0.1051], ["Ga", 0.0, 0.0, 0.1051], ["Ga", 0.1667, 0.3333, 0.1051], ["Ga", 0.3333, 0.6667, 0.1051], ["Ga", 0.3333, 0.1667, 0.1051], ["Ga", 0.5, 0.5, 0.1051], ["Ga", 0.6667, 0.8333, 0.1051], ["Ga", 0.5, 0.0, 0.1051], ["Ga", 0.6667, 0.3333, 0.1051], ["Ga", 0.8333, 0.6667, 0.1051], ["Ga", 0.8333, 0.1667, 0.1051], ["N", 0.1667, 0.6667, 0.118], ["N", 0.3333, 1.0, 0.118], ["N", 0.1667, 0.1667, 0.118], ["N", 0.3333, 0.5, 0.118], ["N", 0.5, 0.8333, 0.118], ["N", 0.5, 0.3333, 0.118], ["N", 0.6667, 0.6667, 0.118], ["N", 0.8333, 1.0, 0.118], ["N", 0.6667, 0.1667, 0.118], ["N", 0.8333, 0.5, 0.118], ["N", 0.0, 0.8333, 0.118], ["N", 1.0, 0.3333, 0.118], ["Ga", 0.1667, 0.6667, 0.1576], ["Ga", 0.3333, 1.0, 0.1576], ["Ga", 0.1667, 0.1667, 0.1576], ["Ga", 0.3333, 0.5, 0.1576], ["Ga", 0.5, 0.8333, 0.1576], ["Ga", 0.5, 0.3333, 0.1576], ["Ga", 0.6667, 0.6667, 0.1576], ["Ga", 0.8333, 1.0, 0.1576], ["Ga", 0.6667, 0.1667, 0.1576], ["Ga", 0.8333, 0.5, 0.1576], ["Ga", 0.0, 0.8333, 0.1576], ["Ga", 1.0, 0.3333, 0.1576], ["N", 0.0, 0.5, 0.1706], ["N", 0.1667, 0.8333, 0.1706], ["N", 0.0, 0.0, 0.1706], ["N", 0.1667, 0.3333, 0.1706], ["N", 0.3333, 0.6667, 0.1706], ["N", 0.3333, 0.1667, 0.1706], ["N", 0.5, 0.5, 0.1706], ["N", 0.6667, 0.8333, 0.1706], ["N", 0.5, 0.0, 0.1706], ["N", 0.6667, 0.3333, 0.1706], ["N", 0.8333, 0.6667, 0.1706], ["N", 0.8333, 0.1667, 0.1706], ["Ga", 0.0, 0.5, 0.2102], ["Ga", 0.1667, 0.8333, 0.2102], ["Ga", 0.0, 0.0, 0.2102], ["Ga", 0.1667, 0.3333, 0.2102], ["Ga", 0.3333, 0.6667, 0.2102], ["Ga", 0.3333, 0.1667, 0.2102], ["Ga", 0.5, 0.5, 0.2102], ["Ga", 0.6667, 0.8333, 0.2102], ["Ga", 0.5, 0.0, 0.2102], ["Ga", 0.6667, 0.3333, 0.2102], ["Ga", 0.8333, 0.6667, 0.2102], ["Ga", 0.8333, 0.1667, 0.2102], ["N", 0.1667, 0.6667, 0.2231], ["N", 0.3333, 1.0, 0.2231], ["N", 0.1667, 0.1667, 0.2231], ["N", 0.3333, 0.5, 0.2231], ["N", 0.5, 0.8333, 0.2231], ["N", 0.5, 0.3333, 0.2231], ["N", 0.6667, 0.6667, 0.2231], ["N", 0.8333, 1.0, 0.2231], ["N", 0.6667, 0.1667, 0.2231], ["N", 0.8333, 0.5, 0.2231], ["N", 0.0, 0.8333, 0.2231], ["N", 1.0, 0.3333, 0.2231], ["H", 0.3333, 1.0, 0.2438], ["H", 0.1667, 0.1667, 0.2438], ["H", 0.3333, 0.5, 0.2438], ["H", 0.5, 0.8333, 0.2438], ["H", 0.6667, 0.6667, 0.2438], ["H", 0.6667, 0.1667, 0.2438], ["H", 0.8333, 0.5, 0.2438], ["H", 0.0, 0.8333, 0.2438], ["H", 1.0, 0.3333, 0.2438], ["Si", 0.5139, 0.7106, 0.8866], ["N", 0.8592, 0.4688, 0.8232], ["O", 0.4517, 0.4298, 0.7726], ["Si", 0.0231, 0.8231, 0.9459], ["O", 0.5227, 0.7615, 0.7668], ["N", 0.6047, 0.9837, 0.6563], ["O", 0.4684, 0.0144, 0.9595], ["Ga", 0.105, 0.3329, 0.7182], ["N", 0.3305, 0.0874, 0.8213], ["Si", 0.8744, 0.4648, 0.7881], ["O", 0.3905, 0.6826, 0.8143], ["Si", 0.8707, 0.2509, 0.8893], ["Ga", 0.7159, 0.3827, 0.901], ["O", 0.6164, 0.4553, 0.9175], ["O", 0.2568, 0.6938, 0.7082], ["N", 0.79, 0.0833, 0.6098], ["Ga", 0.2612, 0.8275, 0.7298], ["N", 0.7863, 0.1123, 0.8687], ["O", 0.7618, 0.7905, 0.7823], ["Si", 0.9847, 0.5138, 0.8485], ["N", 0.1957, 0.823, 0.6092], ["Si", 0.6313, 0.0479, 0.8854], ["Si", 0.9761, 0.7492, 0.6849], ["O", 0.0051, 0.6291, 0.6958], ["O", 0.1531, 0.6398, 0.655], ["O", 0.0634, 0.1466, 0.8582], ["Si", 0.132, 0.7687, 0.779], ["N", 0.5871, 0.254, 0.6859], ["Ga", 0.5157, 0.0613, 0.6763], ["Si", 0.4048, 0.8511, 0.8891], ["O", 0.6975, 0.1268, 0.7322], ["O", 0.0172, 0.6462, 0.8683], ["O", 0.3022, 0.3292, 0.8298], ["N", 0.4647, 0.0161, 0.878], ["O", 0.1631, 0.2691, 0.7781], ["O", 0.0085, 0.6104, 0.7783], ["Si", 0.0935, 0.6823, 0.6285], ["Si", 0.7475, 0.7291, 0.8525], ["Ga", 0.9835, 0.2293, 0.7791], ["Si", 0.3179, 0.935, 0.9408], ["Ga", 0.4499, 0.4452, 0.9295], ["O", 0.7576, 0.1005, 0.9645], ["O", 0.0988, 0.9077, 0.6915], ["N", 0.3539, 0.2362, 0.8691], ["O", 0.5583, 0.3427, 0.8253], ["Ga", 0.7359, 0.2733, 0.7539], ["N", 0.8938, 0.332, 0.7755], ["Si", 0.2242, 0.2707, 0.8591], ["Si", 0.8116, 0.9115, 0.8041], ["O", 0.2727, 0.3803, 0.7307], ["Ga", 0.6713, 0.1804, 0.9465], ["N", 0.7977, 0.8484, 0.6452], ["N", 0.7197, 0.4253, 0.7694], ["O", 0.5145, 0.0342, 0.6077], ["N", 0.251, 0.2981, 0.9286], ["O", 0.6543, 0.3748, 0.6007], ["Si", 0.2944, 0.3968, 0.7639], ["Si", 0.5914, 0.4546, 0.7557], ["Ga", 0.3265, 0.0048, 0.6231], ["O", 0.0306, 0.8065, 0.9131], ["N", 0.8687, 0.6986, 0.9603], ["O", 0.0618, 0.0026, 0.9545], ["O", 0.279, 0.5338, 0.7703], ["Si", 0.2291, 0.9292, 0.8305], ["N", 0.8906, 0.0813, 0.803], ["Si", 0.8055, 0.9342, 0.6151], ["N", 0.9827, 0.2833, 0.9158], ["Si", 0.7084, 0.4583, 0.8364], ["N", 0.3166, 0.8146, 0.9188], ["O", 0.8769, 0.7768, 0.8731], ["O", 0.5457, 0.5111, 0.9624], ["Si", 0.0022, 0.4371, 0.9319], ["O", 0.0035, 0.5498, 0.6086], ["Ga", 0.6813, 0.3607, 0.6572], ["O", 0.7231, 0.4421, 0.8679], ["O", 0.3909, 0.6658, 0.9665], ["Si", 0.1311, 0.5967, 0.6877], ["Si", 0.4866, 0.308, 0.7022], ["Ga", 0.3378, 0.6712, 0.9334], ["O", 0.9719, 0.7273, 0.6492], ["O", 0.3616, 0.9872, 0.7103], ["O", 0.7267, 0.612, 0.8308], ["O", 0.0807, 0.4332, 0.6926], ["O", 0.9613, 0.1859, 0.7363], ["O", 0.894, 0.4806, 0.9197], ["Si", 0.0218, 0.7846, 0.8801], ["Si", 0.6652, 0.7686, 0.7553], ["O", 0.9436, 0.3863, 0.8696], ["Si", 0.2952, 0.6848, 0.8393], ["O", 0.2888, 0.7733, 0.7739], ["O", 0.8224, 0.0437, 0.6938], ["O", 0.4515, 0.6088, 0.9142], ["O", 0.6036, 0.7396, 0.6933], ["Ga", 0.3388, 0.0821, 0.8853], ["N", 0.2937, 0.0564, 0.9228], ["N", 0.6937, 0.3423, 0.9628], ["O", 0.1575, 0.9149, 0.864], ["O", 0.3276, 0.2011, 0.9677], ["O", 0.9559, 0.9689, 0.6025], ["O", 0.0257, 0.4617, 0.9638], ["O", 0.1744, 0.5097, 0.9218], ["N", 0.3694, 0.7025, 0.8704], ["O", 0.2175, 0.3872, 0.8792], ["O", 0.7511, 0.9185, 0.7405], ["Si", 0.3725, 0.6876, 0.7819], ["O", 0.3187, 0.1897, 0.6966], ["O", 0.1357, 0.5536, 0.8352], ["O", 0.1132, 0.8371, 0.8065], ["N", 0.6475, 0.6215, 0.7392], ["O", 0.8166, 0.6998, 0.6924], ["O", 0.6641, 0.8136, 0.6004], ["O", 0.3153, 0.1414, 0.6048], ["O", 0.5423, 0.4715, 0.6934], ["Ga", 0.8895, 0.0736, 0.8437], ["Si", 0.8028, 0.0665, 0.7248], ["Si", 0.6421, 0.5001, 0.6132], ["Si", 0.2695, 0.0263, 0.6882], ["Ga", 0.7218, 0.5155, 0.9499], ["Si", 0.1598, 0.3566, 0.9098], ["O", 0.2944, 0.8285, 0.8357], ["N", 0.1726, 0.8412, 0.9611], ["Ga", 0.6989, 0.8968, 0.672], ["Si", 0.648, 0.6311, 0.7039], ["O", 0.5229, 0.3232, 0.7343], ["N", 0.7055, 0.2031, 0.9069], ["O", 0.7197, 0.2513, 0.6363], ["Si", 0.3939, 0.2443, 0.8338], ["O", 0.1355, 0.8428, 0.7505], ["O", 0.7951, 0.6589, 0.605], ["N", 0.3392, 0.0103, 0.6597], ["O", 0.507, 0.5042, 0.6028], ["N", 0.6937, 0.5296, 0.6459], ["Si", 0.661, 0.0891, 0.6285], ["N", 0.7786, 0.8737, 0.8362], ["Si", 0.2294, 0.1406, 0.9417], ["O", 0.6069, 0.6613, 0.871], ["N", 0.5757, 0.8799, 0.8969], ["Si", 0.8114, 0.7046, 0.6394]]}, "definitions": "The barrier for holes is the channel's valence edge less the insulator's, and that for electrons is the insulator's conduction edge less the channel's. By our own rule, the glass's valence edge passes over one filled level for every 20 anions, which in oxides usually puts it 0.2 to 0.7 eV under the highest, and with nitrogen can put it further. Its conduction edge passes over up to as many empty levels that are spread over fewer than ten atoms.", "run_times": ["r²SCAN and HSE06 on the channel's crystal (4 atoms): 11 s on 16 vCPUs (Intel Xeon).", "melt, quench and vibrations of the glass with PET-MAD, 6 runs (123 atoms): 2,145 to 3,449 s each on 4 vCPUs (AMD EPYC).", "r²SCAN relaxation of the glass in the DFT code, 6 runs (123 atoms): 153 to 529 s each on 16 vCPUs (AMD EPYC, Intel Xeon).", "levels of the glass in the DFT code, once with HSE06 and twice with dielectric-dependent PBE0, 6 runs (123 atoms): 252 to 461 s each on 16 vCPUs (AMD EPYC, Intel Xeon).", "melt and quench of the insulator on the channel with PET-MAD, 10 runs (306 atoms): 658 to 2,105 s each on 16 vCPUs (AMD EPYC, Intel Xeon).", "r²SCAN relaxation of the stack in the DFT code, 10 runs (396 atoms): 363 to 963 s each on 16 vCPUs (AMD EPYC, Intel Xeon)."]}